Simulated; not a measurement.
{"formula": "Cs2MnInCl6", "space_group": "R-3m", "property": "Bader charges", "method": {"name": "r²SCAN+U+rVV10 (U = 1.7 eV on Mn), with Bader's analysis of the density", "program": "our DFT code", "known_error": "In our tests on over 100 crystals, our DFT code's and VASP's mean charges of an element differed by 0.01 e in the median, and by about 0.3 e at most, in perchlorates, where our DFT code's match a calculation with all the electrons."}, "notes": ["Sites are numbered by element in the order of the structure's list, and are given only where an element's atoms differ by 0.05 e or more.", "A Bader charge is not an oxidation state: in a salt it's usually smaller, and in an alloy it also counts how the atoms share the space.", "Our own script averages the atoms' charges, and gives any maximum of the density on a bond between two like atoms of a non-metal or metalloid to those atoms.", "The remaining notes are on the crystal's structure and ground state.", "In our tests on five chlorides and bromides, the gap in r²SCAN with a U was up to 1.5 eV too narrow.", "r²SCAN+U+rVV10 can choose the wrong magnetic order, or give one to a crystal that really has none."], "caution": "The crystal's structure or ground state is in some doubt; see the notes after the results.", "values": {"mean_charges_e": {"Cs": 0.88, "Mn": 1.44, "In": 1.28, "Cl": -0.75}, "charges_of_unlike_sites_e": {"In1": 0.84, "In2": 1.72, "Cl1": -0.77, "Cl2": -0.72}, "mean_basin_volumes_Å3": {"Cs": 38.0, "Mn": 11.5, "In": 19.8, "Cl": 31.1}}, "structure": {"cell": {"a": 7.38, "c": 37.457}, "sites": [["Cs", "6c", 0, 0, 0.1245], ["Cs", "6c", 0, 0, 0.3729], ["Mn", "6c", 0, 0, 0.2483], ["In", "3a", 0, 0, 0], ["In", "3b", 0, 0, 0.5], ["Cl", "18h", 0.1596, 0.8404, 0.7178], ["Cl", "18h", 0.1643, 0.8357, 0.4616]], "relaxed_in": "r²SCAN+U+rVV10 (U = 1.7 eV on Mn)", "starting_structure": "a calculated one from the Alexandria database"}, "ground_state": {"method": "r²SCAN+U+rVV10", "program": "our DFT code", "energy_above_hull_meV_per_atom": 53, "magnetic_order": "antiferromagnetic"}, "notes_on_the_results": {"notes": ["The remaining notes are on the crystal's structure and ground state.", "The crystal's relaxation began in space group Fm-3m with 10 atoms in the primitive cell, and didn't keep that symmetry.", "Against the structure on which the magnetic orders were first compared, the lowest one's relaxation strains the crystal by up to 3.4% and shifts atoms by up to 0.29 Å."]}, "run_times": {"this_property": ["Our DFT code, r²SCAN+U+rVV10 single point with Bader charges (40 atoms, 128 k-points, spin-polarised): 2.9 min on 16 vCPUs (AMD EPYC)."]}}